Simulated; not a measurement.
{"formula": "Cs2Hg3S4", "space_group": "Ibam", "property": "an insulator's gap by self-consistent GW, with excitons in the screening", "method": {"name": "QSGW with the vertex, starting from the crystal as relaxed in r²SCAN+rVV10", "program": "VASP 6.6.1; our DFT code", "as_run": ["QSGW with the vertex, by VASP on top of our DFT code's G₀W₀, on the structure that r²SCAN+rVV10 relaxed in our DFT code, without spin–orbit coupling or phonons. Starting from HSE06, the levels and orbitals are iterated in both G and the screening, first plainly and then with the attraction between electrons and holes in the screening."], "by_quantity": ["band gap, least direct gap: QSGW with the vertex"], "in_general": "Quasiparticle self-consistent GW, with a vertex that adds the attraction between electrons and holes to its screening, and so removes most of plain QSGW's excess. A like method missed measured gaps by 0.3 eV on average over 101 crystals (Großmann and colleagues, 2025). Spin–orbit coupling and phonons, which both narrow gaps, are left out. Our DFT code calculates the first step and VASP the further cycles. Our own scripts extrapolate the first step in plane waves and k-points, add the cycles' change, corrected for their coarse mesh, and interpolate onto denser bands.", "caveats": ["The vertex's step is from 4 k-points, with 78 filled bands and 32 empty ones. The numerical error is about ±0.33 eV, its largest part from the vertex's bands and cycles."]}, "notes": ["QSGW with the vertex, by VASP on top of our DFT code's G₀W₀, on the structure that r²SCAN+rVV10 relaxed in our DFT code, without spin–orbit coupling or phonons. Starting from HSE06, the levels and orbitals are iterated in both G and the screening, first plainly and then with the attraction between electrons and holes in the screening.", "The attraction between electrons and holes makes the electrons screen more strongly, and that is what narrows the gap."], "structure": {"cell": {"a": 6.252, "b": 11.627, "c": 14.379}, "sites": [["Cs", "8j", 0.2407, 0.3799, 0], ["Hg", "4a", 0, 0, 0.25], ["Hg", "8g", 0, 0.3431, 0.25], ["S", "16k", 0.2215, 0.1326, 0.1414]], "relaxed_in": "r²SCAN+rVV10", "starting_structure": "a measured one from the Crystallography Open Database"}, "values": {"band_gap_by_QSGW_with_the_vertex_in_eV": 3.56, "least_direct_gap_by_QSGW_with_the_vertex_in_eV": 3.56}, "notes_on_the_results": {"notes": ["Band gap by QSGW with the vertex: 3.56 eV, direct, at Γ. Other k-points, in another valley or along a flat band, lie so near an edge in energy that whether the gap is direct is too close to tell. Taken at face value, the valence band is 0.02 eV lower at a point near k = (0.26, 0, 0.11) than at Γ. Here k is in the reciprocal axes of the conventional cell.", "Between the two edge states HSE06 gives a gap of 2.90 eV, one step of GW from it gives 3.52, QSGW gives 3.82 and QSGW with the vertex gives 3.56.", "Spin–orbit coupling changes r²SCAN's gap by under 0.02 eV, which isn't included."], "on_the_method": {"uncertainty_of_the_calculation": {"band gap": "0.33 eV"}}}, "run_times": {"this_calculation": ["Our DFT code, G₀W₀@HSE06 quasiparticle energies with their ground state (18 atoms, 4 k-points, 1,289 bands, 100 eV screening cutoff): 2.4 min on 4 vCPUs (AMD EPYC).", "Our DFT code, G₀W₀@HSE06 quasiparticle energies with their ground state (18 atoms, 16 k-points, 1,289 bands, 100 eV screening cutoff): 43 s on 60 vCPUs (AMD EPYC).", "Our DFT code, G₀W₀@r²SCAN quasiparticle energies with their ground state, 2 runs (18 atoms, 1 k-point): 25 s (1,289 bands, 100 eV screening cutoff) and 72 s (1,379 bands, 105 eV screening cutoff) on 4 vCPUs (AMD EPYC).", "Our DFT code, G₀W₀@r²SCAN quasiparticle energies with their ground state (18 atoms, 1 k-point, 2,617 bands, 165 eV screening cutoff): 34 s on 16 vCPUs (AMD EPYC).", "Our DFT code, G₀W₀@r²SCAN quasiparticle energies with their ground state (18 atoms, 1 k-point, 5,078 bands, 260 eV screening cutoff): 55 s on 60 vCPUs (AMD EPYC).", "Our DFT code, r²SCAN+rVV10 single point with band energies (18 atoms, 24 k-points, bands at 3 k-points): 14 s on 4 vCPUs (AMD EPYC).", "Our DFT code, r²SCAN single point, 2 runs (18 atoms): 14 s (24 k-points) and 23 s (80 k-points) on 4 vCPUs (AMD EPYC).", "Our DFT code, r²SCAN single point with band energies, 2 runs (18 atoms, 24 k-points): 8 s (bands at 59 k-points) and 9 s (bands at 19 k-points) on 16 vCPUs (AMD EPYC).", "Our DFT code, r²SCAN single point with band energies (18 atoms, 24 k-points, bands at 1 k-point): 9 s on 4 vCPUs (AMD EPYC).", "Our DFT code, r²SCAN+SOC single point with band energies (18 atoms, 24 k-points, with a search for the band edges over many further k-points): 27 s on 16 vCPUs (Intel Xeon)."]}}